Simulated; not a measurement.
{"formula": "CaWF5", "space_group": "C2/c", "property": "a calculation that gave no result", "of": {"calculation": "magnetocrystalline anisotropy", "settings": {"functional": "r2SCAN", "self-consistent": false}}, "method": {"name": "magnetocrystalline anisotropy, for the crystal as relaxed in r²SCAN+U (U = 3 eV on W)", "program": "dft"}, "notes": ["The remaining notes are on the crystal's structure and ground state.", "The gap in r²SCAN+U may be too narrow, but a U on Mo or W can also open a gap in a crystal that is really a metal.", "The magnetic orders were compared without spin–orbit coupling, which is strong on W, and can change which is lowest.", "r²SCAN+U can choose the wrong magnetic order, or give one to a crystal that really has none."], "caution": "The crystal's structure or ground state is in some doubt; see the notes after the results.", "structure": {"cell": {"a": 9.248, "b": 6.797, "c": 7.78, "beta": 113.97}, "sites": [["Ca", "4e", 0, 0.4656, 0.25], ["W", "4a", 0, 0, 0], ["F", "4e", 0, 0.1133, 0.25], ["F", "8f", 0.0087, 0.3036, 0.9701], ["F", "8f", 0.2406, 0.0286, 0.627]], "relaxed_in": "r²SCAN+U (U = 3 eV on W)", "starting_structure": "a calculated one from the Alexandria database"}, "ground_state": {"method": "r²SCAN+U", "program": "dft", "energy_above_hull_meV_per_atom": 49, "magnetic_order": "antiferromagnetic"}, "notes_on_the_results": {"notes": ["The anisotropy is not settled, since second variation couldn't be solved, and self-consistent runs alone aren't made for an order of so low a symmetry. The finest k-mesh has 48 points, with a smearing of 0.05 eV.", "The remaining notes are on the crystal's structure and ground state.", "The lowest calculated mixture of competing phases rests on the fitted energy of W, with which that metal's compounds are usually off by 0.1 eV for each of its atoms, and seldom by over 0.3. Alloys and other metal-rich compounds of W are left out in r²SCAN+U, and one of them might lower the mixture.", "In rougher runs, whose k-points may differ, another magnetic order lies only 2.2 meV per W above the one that is given, and has a gap in r²SCAN+U that is about 0.3 eV narrower."]}, "run_times": {"this_calculation": ["r²SCAN single point with force-theorem magnetic anisotropy, stopped by an error (14 atoms, 48 k-points, spin-polarised): 28 s on 16 vCPUs (AMD EPYC).", "r²SCAN single point (14 atoms, 48 k-points, spin-polarised): 42 s on 4 vCPUs (AMD EPYC).", "pymatgen, Ewald sums of magnetic dipoles: 1 s on 4 vCPUs (AMD EPYC).", "Together these used 10 vCPU-minutes."]}}